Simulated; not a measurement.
{"formula": "Zr3GeO8", "space_group": "I-42m", "property": "point defect", "of": {"defect": "Ge on Zr's site", "site": ["Zr", "4d", 0, 0.5, 0.25]}, "method": {"name": "r²SCAN supercell at one k-point, searched from several starting structures in PBEsol, relaxed in VASP, given its energies by single points in our DFT code, corrected for its size, and set against HSE06's band edges, with VASP's changes of energy in a larger supercell of 144 atoms", "program": "VASP 6.6.1 for the supercells' structures, with our DFT code for their energies, our DFT code for the band edges and the permittivity, and pydefect 0.10.1 for the correction", "known_error": "This sort of defect wasn't checked systematically, but donors' levels deeper than 0.1 eV were 0.4 eV from measured ones on average, and anion vacancies' 0.6 eV; formation energies were 0.5 eV off for Schottky and Frenkel pairs, nearly all in halides, and a like calculation of neutral oxygen vacancies was 0.8 eV off; those tests had no larger supercell. All those tests but the oxygen vacancies' had VASP's energies for the supercells, and not our DFT code's. The cells weren't relaxed again in our DFT code, which would usually change the energies only slightly. A capture's relaxation and emission peak are more sensitive to that."}, "notes": ["The remaining notes are on the crystal's structure and ground state.", "The gap in r²SCAN is typically 20 to 30% too narrow, by our tests."], "values": {"host_band_gap_eV": 5.72, "stable_charges": [3, 0, -2], "further_charges_may_be_stable": true, "transition_levels": [{"charges": "+3/0", "above_valence_band_eV": 0.7, "below_conduction_band_eV": 5.02}, {"charges": "0/-2", "above_valence_band_eV": 4.48, "below_conduction_band_eV": 1.25}], "formation_energy_with_fermi_level_at_valence_band_top_eV": {"+3": -1.47, "+2": -0.68, "0": 0.63, "-1": 5.65, "-2": 9.59}, "formation_energy_with_fermi_level_in_mid_gap_eV": 0.63, "growth_for_these_energies": {"favours_the_defect": "most", "chemical_potentials_from_elements_at_0_K_eV": {"Ge": -3.38, "Zr": -9.03}, "in_equilibrium_with": ["solid ZrGeO₄ from the Materials Project"]}, "unpaired_electrons": {"+3": 1, "0": 0, "-2": 0}}, "structure": {"cell": {"a": 5.015, "c": 10.493}, "sites": [["Zr", "2a", 0, 0, 0], ["Zr", "4d", 0, 0.5, 0.25], ["Ge", "2b", 0, 0, 0.5], ["O", "8i", 0.1961, 0.1961, 0.1598], ["O", "8i", 0.2132, 0.2132, 0.4113]], "relaxed_in": "r²SCAN", "starting_structure": "a measured one from the Crystallography Open Database"}, "ground_state": {"method": "r²SCAN", "program": "our DFT code", "energy_above_hull_meV_per_atom": 2, "magnetic_order": "none"}, "notes_on_the_results": {"notes": ["Charges from +4 to −2 were calculated, in a supercell of 60 atoms whose images lie 9.5 Å apart. There, at one mean-value k-point, away from Γ, VASP relaxed 62 defect structures with PBEsol, and then, with r²SCAN, the best at each charge that the defect held. A relaxation stops, often at its first step in the second functional, once it is predicted to gain under 4 meV more in the first or 8 meV in the second, and that gain is counted. One that runs out of steps may have up to 50 meV left. The size correction (after Kumagai and Oba) uses a static permittivity of 16 to 27 by axis. Each of two sites of Zr had its own search through the charges. The numbers here are for the site Zr2, on which the defect costs least in r²SCAN, to within 0.1 eV, in mid-gap.", "Aligned by the mean electrostatic potential, HSE06's valence-band top lies 0.74 eV below r²SCAN's, and its conduction-band bottom 0.39 eV above r²SCAN's, whose gap is 4.60 eV with the supercell's settings. Unless it is said below, a deep level stays put while those edges move, so its depth changes by that edge's shift.", "The formation energies and levels are from single points in our DFT code with r²SCAN, at the same k-point, on the structures that VASP relaxed: the perfect cell's and the defect's at charges of +4, +3, +2, 0, −1 and −2, and also as the trapped hole distorts it. The elements' energies are our DFT code's too, as the chemical potentials are. The structures, the spins, the orbitals that decide which states count, the changes in the larger supercell and the relaxation that follows a capture are VASP's. So are r²SCAN's own gap and band edges above, and the energy by which the perfect crystal traps a carrier, which therefore compares only roughly with the energies here. Any other structure's energy is VASP's, plus the two codes' difference at the nearest of those charges.", "With r²SCAN, VASP also relaxed the states that are stable or nearly so in a larger supercell, of 144 atoms whose images lie 11.9 Å apart, and corrected them likewise. That changed their energies by +0.46 eV at +3, +0.25 eV at +2, +0.18 eV at +1 with the hole trapped, +0.21 eV at 0, +0.08 eV at −1 and +0.03 eV at −2. The results include those changes, while the structures, the relaxation that follows a capture and any other state's energy are the first cell's. Counting from the valence-band top, the first cell alone gave (+3/0) at 0.79 eV; (0/−2) at 4.57 eV. A still larger cell might move the formation energy by up to as much again, either way.", "The level (+3/0) takes more than one electron at once (negative U), and there the charge +2 lies 0.09 eV higher and +1 lies 0.25 eV higher with its hole self-trapped (and its self-interaction taken out). The level (0/−2) takes more than one electron at once (negative U), and there the charge −1 lies 0.53 eV higher.", "At a charge of 0, it has 4 O at 1.80 Å, where Zr had 8 O at 2.05 to 2.47 Å. At a charge of −2, it has 8 O at 2.17 to 2.58 Å, where Zr had 8 O at 2.05 to 2.47 Å. At a charge of +3, with one unpaired electron and 83% of the atoms' spin on two O, it has 5 O at 1.79 to 2.08 Å, where Zr had 8 O at 2.05 to 2.47 Å, and lies 0.7 Å off the site, and one O atom has moved 1.0 Å off its site.", "These energies put the crystal 2 meV per atom above its competing phases of other formulas, which is within the functional's error, so it is taken as level with them, which narrows the chemical potentials' range or fixes them.", "No figures are given for its capture of an electron at a charge of +3, since the larger supercell changed the energies of the two charges very unequally, but the atoms' relaxation between them was calculated only in the smaller one.", "The levels on the other site are only for information, and are from r²SCAN's energies in the first supercell, counted from HSE06's valence-band top. On Zr1 it costs 2.64 eV more in mid-gap, and has (+2/0) at 1.29 eV; (0/−2) at 3.28 eV.", "With the Fermi level at the valence-band top, the formation energy is 0.18 eV at a charge of +1. By these runs that charge is never stable.", "O₂ is taken as no richer than at 1000 K and 1 bar, and all else is at 0 K. With the Fermi level less than 0.49 eV above the valence-band top, or less than 0.93 eV below the conduction-band bottom, its energy is below zero, so it would form until it had pushed the Fermi level back.", "The level (+3/0) lies inside r²SCAN's own valence band, and would leave the gap if it moved with that edge to HSE06's. By this method, but for the move of the valence-band top to HSE06's, the last hole at a charge of +3 is bound hardly more deeply, if at all, than one that traps itself in the perfect crystal, which gains 0.42 eV with its self-interaction avoided. So it may belong or pass to the host, and that charge may not be stable. An electron that might trap itself beside it wasn't sought. Only the nearest neighbours are listed, so longer bonds may be left out. An element's sites are numbered in the order in which the structure lists them. HSE06 often makes so wide a gap too narrow, by a few tenths of an eV or, in the widest, by over 2 eV, so levels may lie further from one edge or both than is given, and one just inside the true gap may be missed. The edges' error also passes into the formation energies of charged states, and of those with a shallow or localised carrier."]}, "run_times": {"this_property": ["Our DFT code, r²SCAN single point, 9 runs: from 4 s (12 atoms, 75 k-points) to 56 s (60 atoms, 1 k-point, spin-polarised, charged cell) on 4 vCPUs, summing to 5.0 min.", "Our DFT code, HSE06 single point with band energies (12 atoms, 75 k-points, bands at 6 k-points): 53 s on 16 vCPUs (AMD EPYC).", "Our DFT code, r²SCAN single point with band energies, 2 runs (12 atoms, 147 k-points): 10 s (bands at 4 k-points) and 24 s (bands at 15 k-points) on 4 vCPUs (Intel Xeon).", "Our DFT code, r²SCAN DFPT Γ-point phonons, permittivity and Born charges with their ground state (12 atoms, 75 k-points, 75-point k-mesh for the density and further k-points of its own for the field's response): 77 s on 4 vCPUs (Intel Xeon Platinum 8488C).", "pydefect, finite-size charge corrections, 88 runs: 2 to 6 s each on 4 vCPUs, summing to 3.2 min.", "Its runs, timed or not, include those on the perfect crystal, and any on an element, but not those behind its hull of competing phases."]}}